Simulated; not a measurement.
{"formula": "AgZnRhF6", "space_group": "P-31c", "property": "Seebeck coefficient against doping and temperature", "of": {"carriers": "electrons"}, "method": {"name": "Boltzmann equation at a constant relaxation time, on r²SCAN's bands with spin–orbit coupling", "program": "The DFT code and BoltzTraP2 26.3.1", "known_error": "In our only tests with gaps over 1 eV in r²SCAN, on three oxides and TiCoSb, whose gaps reach 2.2 eV, it fell short of all 14 measured coefficients, typically by a third. Our checks add no k-points between the lines that a note describes, so a value can occasionally be off by several times what they show, above all where many bands cross near an edge, as in a supercell."}, "notes": ["Each mass is that of one parabolic band with as many electrons and the same conductivity or Seebeck coefficient.", "The values without an axis are for grains of all orientations side by side.", "While one sign of carrier conducts, the coefficient depends on how the relaxation time changes with energy, and not on its length. The second set of values has scattering in proportion to the density of states, which in doped crystals missed measurements by more, nearly always falling short, and sometimes had the wrong sign.", "Doping only moves the Fermi level in the static crystal's bands, which is crude at 10²¹ per cm³. Phonon drag and polarons are left out, and whether the crystal can be so doped or so heated isn't calculated.", "The remaining notes are on the crystal's structure and ground state.", "r²SCAN puts Cu's and Ag's filled d levels too high, so such a compound's gap is typically 1 to 2 eV too narrow, and can close."], "caution": "Some of these results are doubtful; see the notes after them.", "structure": {"cell": {"a": 5.325, "c": 10.291}, "sites": [["Ag", "2b", 0, 0, 0], ["Zn", "2c", "1/3", "2/3", 0.25], ["Rh", "2d", "2/3", "1/3", 0.25], ["F", "12i", 0.0075, 0.363, 0.6463]], "relaxed_in": "r²SCAN", "starting_structure": "a calculated one from the Alexandria database"}, "values": {"net_doping_per_cm3": [1e+18, 1e+19, 1e+20, 1e+21], "seebeck_coefficient_microvolt_per_K": {"300 K": [-793, -594, -396, -198], "600 K": [-842, -643, -445, -246], "900 K": [-862, -664, -466, -266]}, "seebeck_coefficient_with_scattering_by_density_of_states_microvolt_per_K": {"300 K": [-785, -586, -389, -197], "600 K": [-837, -638, -440, -241], "900 K": [-862, -663, -465, -265]}, "seebeck_coefficient_by_axis_microvolt_per_K": {"a": {"300 K": [-799, -601, -403, -207], "600 K": [-850, -651, -453, -254], "900 K": [-868, -669, -471, -271]}, "c": {"300 K": [-783, -585, -386, -185], "600 K": [-828, -630, -431, -232], "900 K": [-853, -654, -456, null]}}, "conductivity_over_relaxation_time_1e18_per_ohm_m_s": {"300 K": [0.0045, 0.045, 0.45, 4.2], "600 K": [0.0033, 0.033, 0.32, 3.1], "900 K": [0.0025, 0.025, 0.25, 2.4]}, "conductivity_over_relaxation_time_by_axis_1e18_per_ohm_m_s": {"a": {"300 K": [0.004, 0.04, 0.39, 3.7], "600 K": [0.0031, 0.031, 0.3, 3.0], "900 K": [0.0024, 0.024, 0.24, 2.4]}, "c": {"300 K": [0.0056, 0.056, 0.56, 5.2], "600 K": [0.0037, 0.037, 0.36, 3.4], "900 K": [0.0027, 0.027, 0.27, null]}}, "fermi_level_above_the_conduction_band_bottom_eV": {"300 K": [-0.19, -0.13, -0.07, 0.0], "600 K": [-0.42, -0.3, -0.18, -0.06], "900 K": [-0.67, -0.49, -0.31, -0.13]}, "conductivity_mass_in_electron_masses": {"300 K": [6.2, 6.2, 6.3, 6.7], "600 K": [8.6, 8.6, 8.7, 9.1], "900 K": [11, 11, 11, 12]}, "seebeck_mass_in_electron_masses": {"300 K": [10, 10, 10, 9.5], "600 K": [7.4, 7.4, 7.4, 7.1], "900 K": [5.8, 5.8, 5.8, 5.5]}, "highest_power_factor_over_relaxation_time_1e10_W_per_m_K2_s": {"300 K": 16, "600 K": 19, "900 K": 17}, "doping_at_that_power_factor_per_cm3": {"300 K": 1e+21, "600 K": 1e+21, "900 K": 1e+21}, "seebeck_coefficient_at_that_power_factor_microvolt_per_K": {"300 K": -198, "600 K": -246, "900 K": -266}, "gap_of_these_bands_eV": 2.19}, "ground_state": {"method": "r²SCAN", "program": "dft", "energy_above_hull_meV_per_atom": 19, "magnetic_order": "none"}, "notes_on_the_results": {"notes": ["The electrons are so heavy that they may hop rather than move in bands, which the calculation assumes.", "The bands have a gap of 2.19 eV, against a gap of 2.22 eV without spin–orbit coupling.", "Within 0.3 eV of their bottom, the conduction bands have minima at a point near k = (0.43, −0.21, 0.36) (6 valleys), at L (3 valleys, 0.04 eV higher) and at M (3 valleys, 0.15 eV higher). Here k is in the reciprocal axes of the conventional cell. Valleys with a barrier of under 15 meV between them count as one. Where two bands cross, the interpolation can make the crossing look like a valley.", "The sums count the calculated bands' states within 1.2 eV of the band edges, with BoltzTraP2's limit on the Fermi function's argument (fd._FD_XMAX) set to 60. For the second set, our script finds the mean squared velocity at each energy in bins of 0.005 meV, on up to eight randomly shifted k-meshes.", "BoltzTraP2 interpolated the bands from 232 k-points that symmetry leaves distinct, and misses further points near the edges by about 1 meV. The crystal's lattice planes lie up to 10.3 Å apart, so each k-point near a band edge was put on a line of 16 across the zone, at right angles to those planes. As a check, the sums were repeated with lines of half as many, and with a Fourier series that is smoother from one line to the next, each time with other random shifts. That changes the given tables of Seebeck coefficients and conductivities by 5% or less, with a coefficient's size taken as at least 86 μV/K and at most 500. Any that it changes by over 5%, or doesn't give, is null, as is an axis's coefficient wherever its conductivity is. So is any mass or power factor that rests on one, or itself changes by over 10%, or whose best doping isn't settled.", "The highest power factor is sought among the dopings of 10¹⁷ to 10²¹ per cm³ that give the coefficient the carriers' own sign, and leave the Fermi level within 0.5 eV of the gap. At 300, 600 and 900 K it is still rising at one of those limits."]}, "run_times": {"this_property": ["r²SCAN+SOC single point with band energies, 2 runs (18 atoms, 48 k-points): 19 s (bands at 28 k-points) and 27 s (bands at 70 k-points) on 16 vCPUs (AMD EPYC).", "r²SCAN+SOC single point with band energies (18 atoms, 48 k-points, bands at 180 k-points): 52 s on 16 vCPUs (Intel Xeon).", "BoltzTraP2, band interpolation and Boltzmann transport, 3 runs (18 atoms, 18 bands): from 20 s (120 irreducible k-points) to 21 s (232 irreducible k-points) on 4 vCPUs (Intel Xeon), summing to 62 s.", "BoltzTraP2, band interpolation and search for valleys (18 atoms, 18 bands, 58 irreducible k-points): 2 s on 4 vCPUs (AMD EPYC).", "Together these used 30 vCPU-minutes."]}}